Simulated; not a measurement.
{"series": "Core levels of the products of the adsorption of ClF3 on the metals, nitrides and oxides that meet in selective deposition", "what_changes": "the surface", "about": "These values are gathered from the members' own records, and the series may have further members that aren't given here. A pair of members is compared in the methods that have both. The methods disagree on it if two put it in opposite orders, each by more than any stated margin, and it's otherwise too close to tell if one is within that margin. Signs are counted likewise. A percentage is null where the mean size is within the margin. Agreement between methods doesn't show that they're right.", "quantities": [{"quantity": "Cl 2p3/2 binding energy from the Fermi level, in eV", "methods_and_checks": ["Plane-wave PAW DFT in VASP 6.6.1, as the difference of total energies with and without a core hole, corrected on a surface for the hole's periodic images. Each functional takes the same structure, which r²SCAN+rVV10 in our DFT code relaxed, mostly from a learned potential's proposal. Each element's binding energies are tied to one measured line, so the functionals' agreement on their size shows little, and it's their changes between members that test them. The runs have a frozen core, and on our test molecules r²SCAN's 2p shifts of Al, Si, P and S were on average 6 to 7% larger than all-electron PySCF's, by up to 0.6 eV, and some metals' were off by as large a share or more. A small shift whose initial- and final-state parts nearly cancel can be off by a larger one. A member with unlike atoms of an element gives the sort that its note names. Unless the quantity names an element, that atom can be of another element from one member to the next, as the one that binds comes first. Outside metals each face has its own zero, its vacuum level, so a change of binding energy between faces includes that of their potentials, and spectra wouldn't show it as it stands. Members can differ in their site and coverage, and their own records have the known errors."], "members": [{"member": "bare Co(0001)", "note": "2p3/2 of Cl, bonded to 3 Co of the surface; its sort is unchecked against measurements", "r²SCAN": 198.53, "RPBE": 198.62, "PBEsol": 198.64}, {"member": "bare Ru(0001)", "note": "2p3/2 of Cl, bonded to 3 Ru of the surface; its sort is unchecked against measurements", "r²SCAN": 198.86, "RPBE": 198.95, "PBEsol": 199.0}, {"member": "Ru(0001), with a quarter layer of O in hcp hollows (2×2)", "note": "2p3/2 of Cl, bonded to 3 Ru of the surface; its sort is unchecked against measurements", "r²SCAN": 198.49, "RPBE": 198.61, "PBEsol": 198.7}, {"member": "bare Mo(110)", "note": "2p3/2 of Cl, bonded to 3 Mo of the surface; its sort is unchecked against measurements", "r²SCAN": 199.39, "RPBE": 199.43, "PBEsol": 199.46}, {"member": "Mo(110), with half a layer of O in threefold hollows (2×1)", "note": "2p3/2 of Cl, bonded to 3 Mo of the surface; its sort is unchecked against measurements", "r²SCAN": 198.69, "RPBE": 198.77, "PBEsol": 198.84}, {"member": "bare W(110)", "note": "2p3/2 of Cl, bonded to 3 W of the surface; its sort is unchecked against measurements", "r²SCAN": 199.64, "RPBE": 199.67, "PBEsol": 199.7}, {"member": "bare TiN(100)", "note": "2p3/2 of Cl, bonded to Ti of the surface; its sort is unchecked against measurements", "r²SCAN": 197.94, "RPBE": 197.94, "PBEsol": 197.91}, {"member": "TiN(111), with a full layer of O in the places of the next N, and H on one O in three", "note": "2p3/2 of Cl, bonded to Ti of the surface; its sort is unchecked against measurements", "r²SCAN": 197.81, "RPBE": 197.82, "PBEsol": 197.83}], "agreement": {"margin": 0.1, "all methods": {"on_each_member's_sign": {"agree": 8, "disagree": 0}, "on_each_pair's_order": {"agree": 26, "disagree": 0, "too_close_to_tell": 2}}, "RPBE against r²SCAN": {"on_each_member's_sign": {"agree": 8, "disagree": 0}, "on_each_pair's_order": {"agree": 27, "disagree": 0, "too_close_to_tell": 1}, "mean_difference": 0.0575, "mean_absolute_difference_as_percent_of_the_mean_size": 0.0, "mean_absolute_difference_in_changes_between_members_as_percent_of_their_mean_size": 6.8}, "PBEsol against r²SCAN": {"on_each_member's_sign": {"agree": 8, "disagree": 0}, "on_each_pair's_order": {"agree": 26, "disagree": 0, "too_close_to_tell": 2}, "mean_difference": 0.0912, "mean_absolute_difference_as_percent_of_the_mean_size": 0.0, "mean_absolute_difference_in_changes_between_members_as_percent_of_their_mean_size": 12.2}}}, {"quantity": "shift from free ClF3's Cl bonded to 3 F, in eV", "methods_and_checks": ["Plane-wave PAW DFT in VASP 6.6.1, as the difference of total energies with and without a core hole, corrected on a surface for the hole's periodic images. Each functional takes the same structure, which r²SCAN+rVV10 in our DFT code relaxed, mostly from a learned potential's proposal. Each element's binding energies are tied to one measured line, so the functionals' agreement on their size shows little, and it's their changes between members that test them. The runs have a frozen core, and on our test molecules r²SCAN's 2p shifts of Al, Si, P and S were on average 6 to 7% larger than all-electron PySCF's, by up to 0.6 eV, and some metals' were off by as large a share or more. A small shift whose initial- and final-state parts nearly cancel can be off by a larger one. A member with unlike atoms of an element gives the sort that its note names. Unless the quantity names an element, that atom can be of another element from one member to the next, as the one that binds comes first. Outside metals each face has its own zero, its vacuum level, so a change of binding energy between faces includes that of their potentials, and spectra wouldn't show it as it stands. Members can differ in their site and coverage, and their own records have the known errors."], "members": [{"member": "bare Co(0001)", "note": "2p3/2 of Cl, bonded to 3 Co of the surface; counted from free ClF3's Cl bonded to 3 F; its sort is unchecked against measurements", "r²SCAN": -9.24, "RPBE": -9.09, "PBEsol": -8.84}, {"member": "bare Ru(0001)", "note": "2p3/2 of Cl, bonded to 3 Ru of the surface; counted from free ClF3's Cl bonded to 3 F; its sort is unchecked against measurements", "r²SCAN": -8.88, "RPBE": -8.67, "PBEsol": -8.4}, {"member": "Ru(0001), with a quarter layer of O in hcp hollows (2×2)", "note": "2p3/2 of Cl, bonded to 3 Ru of the surface; counted from free ClF3's Cl bonded to 3 F; its sort is unchecked against measurements", "r²SCAN": -9.09, "RPBE": -8.86, "PBEsol": -8.58}, {"member": "bare Mo(110)", "note": "2p3/2 of Cl, bonded to 3 Mo of the surface; counted from free ClF3's Cl bonded to 3 F; its sort is unchecked against measurements", "r²SCAN": -8.76, "RPBE": -8.61, "PBEsol": -8.38}, {"member": "Mo(110), with half a layer of O in threefold hollows (2×1)", "note": "2p3/2 of Cl, bonded to 3 Mo of the surface; counted from free ClF3's Cl bonded to 3 F; its sort is unchecked against measurements", "r²SCAN": -9.0, "RPBE": -8.82, "PBEsol": -8.59}, {"member": "bare W(110)", "note": "2p3/2 of Cl, bonded to 3 W of the surface; counted from free ClF3's Cl bonded to 3 F; its sort is unchecked against measurements", "r²SCAN": -8.24, "RPBE": -8.13, "PBEsol": -7.97}, {"member": "bare TiN(100)", "note": "2p3/2 of Cl, bonded to Ti of the surface; counted from free ClF3's Cl bonded to 3 F; its sort is unchecked against measurements", "r²SCAN": -12.14, "RPBE": -11.92, "PBEsol": -11.76}, {"member": "TiN(111), with a full layer of O in the places of the next N, and H on one O in three", "note": "2p3/2 of Cl, bonded to Ti of the surface; counted from free ClF3's Cl bonded to 3 F; its sort is unchecked against measurements", "r²SCAN": -11.5, "RPBE": -11.32, "PBEsol": -11.19}, {"member": "Si(100)-(2×1), with one H on each dimer atom", "note": "2p3/2 of Cl, bonded to Si of the surface; counted from free ClF3's Cl bonded to 3 F", "r²SCAN": -8.96, "HSE06": -9.36, "PBEsol": -8.79}, {"member": "hydroxylated monoclinic HfO₂(-111), with 2.3 terminal OH and 2.3 bridging OH per nm²", "note": "2p3/2 of Cl in ClF (which has no bond to the surface), bonded to F; counted from free ClF3's Cl bonded to 3 F; its own record has a doubt; its sort is unchecked against measurements. Its energy was slow to settle, probably as electrons drifted into a level that the hole pulls down, so every functional's value may include some or all of that transfer.", "r²SCAN": -7.12, "HSE06": -6.98, "PBEsol": -7.03}, {"member": "α-cristobalite SiO₂(101) with 4.9 single silanols per nm²", "note": "2p3/2 of Cl in ClF2, bonded to 2 F, and to O of the surface; counted from free ClF3's Cl bonded to 3 F; its own record has a doubt; its sort is unchecked against measurements. Its energy was slow to settle, probably as electrons drifted into a level that the hole pulls down, so every functional's value may include some or all of that transfer. Its values, but for PBEsol's, are from a second start, which stops sooner, with less transfer of electrons, and where a transfer is real the first may be the better.", "HSE06": -2.3, "PBEsol": -2.36}, {"member": "amorphous SiO₂ with 4.1 Si–CH₃ per nm²", "note": "2p3/2 of Cl in ClF (which has no bond to the surface), bonded to F; counted from free ClF3's Cl bonded to 3 F; its own record has a doubt; its sort is unchecked against measurements. Its energy was slow to settle, probably as electrons drifted into a level that the hole pulls down, so every functional's value may include some or all of that transfer. Its values, but for PBEsol's, are from a second start, which stops sooner, with less transfer of electrons, and where a transfer is real the first may be the better.", "r²SCAN": -6.16, "HSE06": -5.98, "PBEsol": -6.22}, {"member": "α-cristobalite SiO₂(101) with 2.4 OSiMe₃ and 2.4 OH per nm²", "note": "2p3/2 of Cl, bonded to C of the surface; counted from free ClF3's Cl bonded to 3 F; its sort is unchecked against measurements", "r²SCAN": -7.93, "HSE06": -8.28, "PBEsol": -7.7}]}, {"quantity": "F 1s binding energy from the Fermi level, in eV", "methods_and_checks": ["Plane-wave PAW DFT in VASP 6.6.1, as the difference of total energies with and without a core hole, corrected on a surface for the hole's periodic images. Each functional takes the same structure, which r²SCAN+rVV10 in our DFT code relaxed, mostly from a learned potential's proposal. Each element's binding energies are tied to one measured line, so the functionals' agreement on their size shows little, and it's their changes between members that test them. The runs have a frozen core, and on our test molecules r²SCAN's 2p shifts of Al, Si, P and S were on average 6 to 7% larger than all-electron PySCF's, by up to 0.6 eV, and some metals' were off by as large a share or more. A small shift whose initial- and final-state parts nearly cancel can be off by a larger one. A member with unlike atoms of an element gives the sort that its note names. Unless the quantity names an element, that atom can be of another element from one member to the next, as the one that binds comes first. Outside metals each face has its own zero, its vacuum level, so a change of binding energy between faces includes that of their potentials, and spectra wouldn't show it as it stands. Members can differ in their site and coverage, and their own records have the known errors."], "members": [{"member": "bare Co(0001)", "note": "1s of F, bonded to 3 Co of the surface; its sort is unchecked against measurements", "r²SCAN": 683.72, "RPBE": 683.73, "PBEsol": 683.84}, {"member": "bare Ru(0001)", "note": "1s of F, bonded to 3 Ru of the surface; its sort is unchecked against measurements", "r²SCAN": 683.18, "RPBE": 683.21, "PBEsol": 683.34}, {"member": "Ru(0001), with a quarter layer of O in hcp hollows (2×2)", "note": "1s of F, bonded to Ru of the surface; its sort is unchecked against measurements", "r²SCAN": 681.97, "RPBE": 682.08, "PBEsol": 682.18}, {"member": "bare Mo(110)", "note": "1s of F, bonded to 3 Mo of the surface; its sort is unchecked against measurements", "r²SCAN": 684.63, "RPBE": 684.59, "PBEsol": 684.72}, {"member": "Mo(110), with half a layer of O in threefold hollows (2×1)", "note": "1s of F, bonded to 3 Mo of the surface; its sort is unchecked against measurements", "r²SCAN": 684.52, "RPBE": 684.47, "PBEsol": 684.62}, {"member": "bare W(110)", "note": "1s of F, bonded to 3 W of the surface; its sort is unchecked against measurements", "r²SCAN": 684.79, "RPBE": 684.76, "PBEsol": 684.87}, {"member": "bare TiN(100)", "note": "1s of F, bonded to Ti of the surface; its sort is unchecked against measurements", "r²SCAN": 683.93, "RPBE": 683.87, "PBEsol": 683.89}, {"member": "TiN(111), with a full layer of O in the places of the next N, and H on one O in three", "note": "1s of F, bonded to Ti of the surface; the mean of 1 at 683.84 and 1 at 684.52 in r²SCAN; its sort is unchecked against measurements", "r²SCAN": 684.18, "RPBE": 684.1, "PBEsol": 684.17}], "agreement": {"margin": 0.1, "all methods": {"on_each_member's_sign": {"agree": 8, "disagree": 0}, "on_each_pair's_order": {"agree": 26, "disagree": 0, "too_close_to_tell": 2}}, "RPBE against r²SCAN": {"on_each_member's_sign": {"agree": 8, "disagree": 0}, "on_each_pair's_order": {"agree": 28, "disagree": 0}, "mean_difference": -0.0137, "mean_absolute_difference_as_percent_of_the_mean_size": 0.0, "mean_absolute_difference_in_changes_between_members_as_percent_of_their_mean_size": 6.6}, "PBEsol against r²SCAN": {"on_each_member's_sign": {"agree": 8, "disagree": 0}, "on_each_pair's_order": {"agree": 26, "disagree": 0, "too_close_to_tell": 2}, "mean_difference": 0.0888, "mean_absolute_difference_as_percent_of_the_mean_size": 0.0, "mean_absolute_difference_in_changes_between_members_as_percent_of_their_mean_size": 9.2}}}, {"quantity": "shift from free ClF3's F bonded to Cl, in eV", "methods_and_checks": ["Plane-wave PAW DFT in VASP 6.6.1, as the difference of total energies with and without a core hole, corrected on a surface for the hole's periodic images. Each functional takes the same structure, which r²SCAN+rVV10 in our DFT code relaxed, mostly from a learned potential's proposal. Each element's binding energies are tied to one measured line, so the functionals' agreement on their size shows little, and it's their changes between members that test them. The runs have a frozen core, and on our test molecules r²SCAN's 2p shifts of Al, Si, P and S were on average 6 to 7% larger than all-electron PySCF's, by up to 0.6 eV, and some metals' were off by as large a share or more. A small shift whose initial- and final-state parts nearly cancel can be off by a larger one. A member with unlike atoms of an element gives the sort that its note names. Unless the quantity names an element, that atom can be of another element from one member to the next, as the one that binds comes first. Outside metals each face has its own zero, its vacuum level, so a change of binding energy between faces includes that of their potentials, and spectra wouldn't show it as it stands. Members can differ in their site and coverage, and their own records have the known errors."], "members": [{"member": "bare Co(0001)", "note": "1s of F, bonded to 3 Co of the surface; counted from free ClF3's F bonded to Cl (the mean of 3 such atoms, at 693.16 eV in r²SCAN, which lie from 692.35 to 694.77); its sort is unchecked against measurements", "r²SCAN": -4.43, "RPBE": -4.48, "PBEsol": -4.23}, {"member": "bare Ru(0001)", "note": "1s of F, bonded to 3 Ru of the surface; counted from free ClF3's F bonded to Cl (the mean of 3 such atoms, at 693.16 eV in r²SCAN, which lie from 692.35 to 694.77); its sort is unchecked against measurements", "r²SCAN": -4.94, "RPBE": -4.91, "PBEsol": -4.66}, {"member": "Ru(0001), with a quarter layer of O in hcp hollows (2×2)", "note": "1s of F, bonded to Ru of the surface; counted from free ClF3's F bonded to Cl (the mean of 3 such atoms, at 693.16 eV in r²SCAN, which lie from 692.35 to 694.77); its sort is unchecked against measurements", "r²SCAN": -5.98, "RPBE": -5.89, "PBEsol": -5.69}, {"member": "bare Mo(110)", "note": "1s of F, bonded to 3 Mo of the surface; counted from free ClF3's F bonded to Cl (the mean of 3 such atoms, at 693.16 eV in r²SCAN, which lie from 692.35 to 694.77); its sort is unchecked against measurements", "r²SCAN": -3.89, "RPBE": -3.96, "PBEsol": -3.71}, {"member": "Mo(110), with half a layer of O in threefold hollows (2×1)", "note": "1s of F, bonded to 3 Mo of the surface; counted from free ClF3's F bonded to Cl (the mean of 3 such atoms, at 693.16 eV in r²SCAN, which lie from 692.35 to 694.77); its sort is unchecked against measurements", "r²SCAN": -3.55, "RPBE": -3.62, "PBEsol": -3.4}, {"member": "bare W(110)", "note": "1s of F, bonded to 3 W of the surface; counted from free ClF3's F bonded to Cl (the mean of 3 such atoms, at 693.16 eV in r²SCAN, which lie from 692.35 to 694.77); its sort is unchecked against measurements", "r²SCAN": -3.45, "RPBE": -3.55, "PBEsol": -3.39}, {"member": "bare TiN(100)", "note": "1s of F, bonded to Ti of the surface; counted from free ClF3's F bonded to Cl (the mean of 3 such atoms, at 693.16 eV in r²SCAN, which lie from 692.35 to 694.77); its sort is unchecked against measurements", "r²SCAN": -6.53, "RPBE": -6.5, "PBEsol": -6.38}, {"member": "TiN(111), with a full layer of O in the places of the next N, and H on one O in three", "note": "1s of F, bonded to Ti of the surface; the mean of 1 at -5.84 and 1 at -5.16 in r²SCAN; counted from free ClF3's F bonded to Cl (the mean of 3 such atoms, at 693.16 eV in r²SCAN, which lie from 692.35 to 694.77); its sort is unchecked against measurements", "r²SCAN": -5.5, "RPBE": -5.54, "PBEsol": -5.44}, {"member": "Si(100)-(2×1), with one H on each dimer atom", "note": "1s of F, bonded to Si of the surface; counted from free ClF3's F bonded to Cl (the mean of 3 such atoms, at 693.16 eV in r²SCAN, which lie from 692.35 to 694.77)", "r²SCAN": -2.44, "HSE06": -2.52, "PBEsol": -2.56}, {"member": "β-Si₃N₄(0001) with 6.0 NH₂ and 6.0 NH per nm²", "note": "1s of F, bonded to N of the surface; counted from free ClF3's F bonded to Cl (the mean of 3 such atoms, at 693.16 eV in r²SCAN, which lie from 692.35 to 694.77); its own record has a doubt; its sort is unchecked against measurements. Its energy was slow to settle, probably as electrons drifted into a level that the hole pulls down, so every functional's value may include some or all of that transfer. Its values, but for PBEsol's, are from a second start, which stops sooner, with less transfer of electrons, and where a transfer is real the first may be the better.", "HSE06": -2.17, "PBEsol": -2.57}, {"member": "hydroxylated monoclinic HfO₂(-111), with 2.3 terminal OH and 2.3 bridging OH per nm²", "note": "1s of F, bonded to 2 Hf of the surface; counted from free ClF3's F bonded to Cl (the mean of 3 such atoms, at 693.16 eV in r²SCAN, which lie from 692.35 to 694.77); its sort is unchecked against measurements", "r²SCAN": -3.29, "HSE06": -3.29, "PBEsol": -3.33}, {"member": "α-cristobalite SiO₂(101) with 4.9 single silanols per nm²", "note": "1s of F, bonded to Si of the surface; counted from free ClF3's F bonded to Cl (the mean of 3 such atoms, at 693.16 eV in r²SCAN, which lie from 692.35 to 694.77); its sort is unchecked against measurements", "r²SCAN": -0.63, "HSE06": -0.61, "PBEsol": -0.75}, {"member": "amorphous SiO₂ with 4.1 Si–CH₃ per nm²", "note": "1s of F, bonded to Si of the surface; counted from free ClF3's F bonded to Cl (the mean of 3 such atoms, at 693.16 eV in r²SCAN, which lie from 692.35 to 694.77); its sort is unchecked against measurements", "r²SCAN": -0.89, "HSE06": -0.89, "PBEsol": -0.96}, {"member": "α-cristobalite SiO₂(101) with 2.4 OSiMe₃ and 2.4 OH per nm²", "note": "1s of F, bonded to Si of the surface; counted from free ClF3's F bonded to Cl (the mean of 3 such atoms, at 693.16 eV in r²SCAN, which lie from 692.35 to 694.77); its sort is unchecked against measurements", "r²SCAN": -2.17, "HSE06": -2.22, "PBEsol": -2.27}]}, {"quantity": "shift from the substrate's own line, of a surface atom that the species has changed, in eV", "methods_and_checks": ["Plane-wave PAW DFT in VASP 6.6.1, as the difference of total energies with and without a core hole, corrected on a surface for the hole's periodic images. Each functional takes the same structure, which r²SCAN+rVV10 in our DFT code relaxed, mostly from a learned potential's proposal. Each element's binding energies are tied to one measured line, so the functionals' agreement on their size shows little, and it's their changes between members that test them. The runs have a frozen core, and on our test molecules r²SCAN's 2p shifts of Al, Si, P and S were on average 6 to 7% larger than all-electron PySCF's, by up to 0.6 eV, and some metals' were off by as large a share or more. A small shift whose initial- and final-state parts nearly cancel can be off by a larger one. A member with unlike atoms of an element gives the sort that its note names. Unless the quantity names an element, that atom can be of another element from one member to the next, as the one that binds comes first. Outside metals each face has its own zero, its vacuum level, so a change of binding energy between faces includes that of their potentials, and spectra wouldn't show it as it stands. Members can differ in their site and coverage, and their own records have the known errors."], "members": [{"member": "bare Co(0001)", "note": "2p3/2 of surface Co bonded to 9 Co, and to F of the species; its own record has a doubt; its sort is unchecked against measurements", "r²SCAN": -0.08, "RPBE": -0.16, "PBEsol": -0.17}, {"member": "bare Ru(0001)", "note": "3d5/2 of surface Ru bonded to 9 Ru, and to F of the species; its sort is unchecked against measurements", "r²SCAN": -0.27, "RPBE": -0.26, "PBEsol": -0.23}, {"member": "Ru(0001), with a quarter layer of O in hcp hollows (2×2)", "note": "3d5/2 of surface Ru bonded to 9 Ru, and to F of the species; its sort is unchecked against measurements", "r²SCAN": 0.04, "RPBE": 0.05, "PBEsol": 0.07}, {"member": "bare Mo(110)", "note": "3d5/2 of surface Mo bonded to 10 Mo, and to F of the species; its sort is unchecked against measurements", "r²SCAN": -0.03, "RPBE": -0.05, "PBEsol": -0.05}, {"member": "Mo(110), with half a layer of O in threefold hollows (2×1)", "note": "3d5/2 of surface Mo bonded to O and 10 Mo, and to F of the species; its sort is unchecked against measurements", "r²SCAN": 0.31, "RPBE": 0.26, "PBEsol": 0.26}, {"member": "bare W(110)", "note": "4f7/2 of surface W bonded to 10 W, and to F of the species; its sort is unchecked against measurements", "r²SCAN": -0.02, "RPBE": -0.02, "PBEsol": -0.01}, {"member": "bare TiN(100)", "note": "2p3/2 of surface Ti bonded to 5 N, and to F of the species; its sort is unchecked against measurements", "r²SCAN": 1.01, "RPBE": 0.9, "PBEsol": 0.88}, {"member": "TiN(111), with a full layer of O in the places of the next N, and H on one O in three", "note": "2p3/2 of surface Ti bonded to 3 O, and to 2 F and Cl of the species; its sort is unchecked against measurements", "r²SCAN": 2.03, "RPBE": 1.82, "PBEsol": 1.78}, {"member": "Si(100)-(2×1), with one H on each dimer atom", "note": "2p3/2 of surface Si bonded to H and Si, and to 2 F of the species", "r²SCAN": 2.55, "HSE06": 2.53, "PBEsol": 2.27}, {"member": "β-Si₃N₄(0001) with 6.0 NH₂ and 6.0 NH per nm²", "note": "1s of surface N bonded to 2 H and Si, and to F of the species; its own record has a doubt; its sort is unchecked against measurements. Its energy was slow to settle, probably as electrons drifted into a level that the hole pulls down, so every functional's value may include some or all of that transfer. Its values, but for PBEsol's, are from a second start, which stops sooner, with less transfer of electrons, and where a transfer is real the first may be the better.", "r²SCAN": 5.71, "HSE06": 6.0, "PBEsol": 5.33}, {"member": "hydroxylated monoclinic HfO₂(-111), with 2.3 terminal OH and 2.3 bridging OH per nm²", "note": "4f7/2 of surface Hf bonded to 6 O, and to F of the species; its sort is unchecked against measurements", "r²SCAN": 0.18, "HSE06": 0.18, "PBEsol": 0.17}, {"member": "α-cristobalite SiO₂(101) with 4.9 single silanols per nm²", "note": "2p3/2 of surface Si bonded to 3 O, and to F of the species; its sort is unchecked against measurements", "r²SCAN": 0.46, "HSE06": 0.48, "PBEsol": 0.43}, {"member": "amorphous SiO₂ with 4.1 Si–CH₃ per nm²", "note": "2p3/2 of surface Si bonded to 3 O, and to F of the species; its sort is unchecked against measurements", "r²SCAN": 0.54, "HSE06": 0.57, "PBEsol": 0.54}, {"member": "α-cristobalite SiO₂(101) with 2.4 OSiMe₃ and 2.4 OH per nm²", "note": "2p3/2 of surface Si bonded to O and 2 C, and to F of the species; its sort is unchecked against measurements", "r²SCAN": -0.98, "HSE06": -0.98, "PBEsol": -0.87}], "agreement": {"margin": 0.1, "all methods": {"on_each_member's_sign": {"agree": 10, "disagree": 0, "too_close_to_tell": 4}, "on_each_pair's_order": {"agree": 82, "disagree": 0, "too_close_to_tell": 9}}, "PBEsol against r²SCAN": {"on_each_member's_sign": {"agree": 10, "disagree": 0, "too_close_to_tell": 4}, "on_each_pair's_order": {"agree": 82, "disagree": 0, "too_close_to_tell": 9}, "mean_difference": -0.075, "mean_absolute_difference_as_percent_of_the_mean_size": 10.1, "mean_absolute_difference_in_changes_between_members_as_percent_of_their_mean_size": 9.4}, "RPBE against r²SCAN": {"on_each_member's_sign": {"agree": 4, "disagree": 0, "too_close_to_tell": 4}, "on_each_pair's_order": {"agree": 22, "disagree": 0, "too_close_to_tell": 6}, "mean_difference": -0.0562, "mean_absolute_difference_as_percent_of_the_mean_size": 12.9, "mean_absolute_difference_in_changes_between_members_as_percent_of_their_mean_size": 10.6}, "HSE06 against r²SCAN": {"on_each_member's_sign": {"agree": 6, "disagree": 0}, "on_each_pair's_order": {"agree": 14, "disagree": 0, "too_close_to_tell": 1}, "mean_difference": 0.0533, "mean_absolute_difference_as_percent_of_the_mean_size": 3.5, "mean_absolute_difference_in_changes_between_members_as_percent_of_their_mean_size": 4.1}}}, {"quantity": "Cl 2p3/2 binding energy from the clean face's vacuum level, in eV", "methods_and_checks": ["Plane-wave PAW DFT in VASP 6.6.1, as the difference of total energies with and without a core hole, corrected on a surface for the hole's periodic images. Each functional takes the same structure, which r²SCAN+rVV10 in our DFT code relaxed, mostly from a learned potential's proposal. Each element's binding energies are tied to one measured line, so the functionals' agreement on their size shows little, and it's their changes between members that test them. The runs have a frozen core, and on our test molecules r²SCAN's 2p shifts of Al, Si, P and S were on average 6 to 7% larger than all-electron PySCF's, by up to 0.6 eV, and some metals' were off by as large a share or more. A small shift whose initial- and final-state parts nearly cancel can be off by a larger one. A member with unlike atoms of an element gives the sort that its note names. Unless the quantity names an element, that atom can be of another element from one member to the next, as the one that binds comes first. Outside metals each face has its own zero, its vacuum level, so a change of binding energy between faces includes that of their potentials, and spectra wouldn't show it as it stands. Members can differ in their site and coverage, and their own records have the known errors."], "members": [{"member": "Si(100)-(2×1), with one H on each dimer atom", "note": "2p3/2 of Cl, bonded to Si of the surface", "r²SCAN": 203.82, "HSE06": 203.76, "PBEsol": 203.79}, {"member": "hydroxylated monoclinic HfO₂(-111), with 2.3 terminal OH and 2.3 bridging OH per nm²", "note": "2p3/2 of Cl in ClF (which has no bond to the surface), bonded to F; its own record has a doubt; its sort is unchecked against measurements. Its energy was slow to settle, probably as electrons drifted into a level that the hole pulls down, so every functional's value may include some or all of that transfer.", "r²SCAN": 205.66, "HSE06": 206.14, "PBEsol": 205.55}, {"member": "α-cristobalite SiO₂(101) with 4.9 single silanols per nm²", "note": "2p3/2 of Cl in ClF2, bonded to 2 F, and to O of the surface; its own record has a doubt; its sort is unchecked against measurements. Its energy was slow to settle, probably as electrons drifted into a level that the hole pulls down, so every functional's value may include some or all of that transfer. Its values, but for PBEsol's, are from a second start, which stops sooner, with less transfer of electrons, and where a transfer is real the first may be the better.", "HSE06": 210.82, "PBEsol": 210.21}, {"member": "amorphous SiO₂ with 4.1 Si–CH₃ per nm²", "note": "2p3/2 of Cl in ClF (which has no bond to the surface), bonded to F; its own record has a doubt; its sort is unchecked against measurements. Its energy was slow to settle, probably as electrons drifted into a level that the hole pulls down, so every functional's value may include some or all of that transfer. Its values, but for PBEsol's, are from a second start, which stops sooner, with less transfer of electrons, and where a transfer is real the first may be the better.", "r²SCAN": 206.63, "HSE06": 207.14, "PBEsol": 206.35}, {"member": "α-cristobalite SiO₂(101) with 2.4 OSiMe₃ and 2.4 OH per nm²", "note": "2p3/2 of Cl, bonded to C of the surface; its sort is unchecked against measurements", "r²SCAN": 204.85, "HSE06": 204.84, "PBEsol": 204.88}]}, {"quantity": "F 1s binding energy from the clean face's vacuum level, in eV", "methods_and_checks": ["Plane-wave PAW DFT in VASP 6.6.1, as the difference of total energies with and without a core hole, corrected on a surface for the hole's periodic images. Each functional takes the same structure, which r²SCAN+rVV10 in our DFT code relaxed, mostly from a learned potential's proposal. Each element's binding energies are tied to one measured line, so the functionals' agreement on their size shows little, and it's their changes between members that test them. The runs have a frozen core, and on our test molecules r²SCAN's 2p shifts of Al, Si, P and S were on average 6 to 7% larger than all-electron PySCF's, by up to 0.6 eV, and some metals' were off by as large a share or more. A small shift whose initial- and final-state parts nearly cancel can be off by a larger one. A member with unlike atoms of an element gives the sort that its note names. Unless the quantity names an element, that atom can be of another element from one member to the next, as the one that binds comes first. Outside metals each face has its own zero, its vacuum level, so a change of binding energy between faces includes that of their potentials, and spectra wouldn't show it as it stands. Members can differ in their site and coverage, and their own records have the known errors."], "members": [{"member": "Si(100)-(2×1), with one H on each dimer atom", "note": "1s of F, bonded to Si of the surface", "r²SCAN": 690.72, "HSE06": 690.59, "PBEsol": 690.61}, {"member": "β-Si₃N₄(0001) with 6.0 NH₂ and 6.0 NH per nm²", "note": "1s of F, bonded to N of the surface; its own record has a doubt; its sort is unchecked against measurements. Its energy was slow to settle, probably as electrons drifted into a level that the hole pulls down, so every functional's value may include some or all of that transfer. Its values, but for PBEsol's, are from a second start, which stops sooner, with less transfer of electrons, and where a transfer is real the first may be the better.", "HSE06": 690.94, "PBEsol": 690.6}, {"member": "hydroxylated monoclinic HfO₂(-111), with 2.3 terminal OH and 2.3 bridging OH per nm²", "note": "1s of F, bonded to 2 Hf of the surface; its sort is unchecked against measurements", "r²SCAN": 689.88, "HSE06": 689.82, "PBEsol": 689.84}, {"member": "α-cristobalite SiO₂(101) with 4.9 single silanols per nm²", "note": "1s of F, bonded to Si of the surface; its sort is unchecked against measurements", "r²SCAN": 692.53, "HSE06": 692.5, "PBEsol": 692.43}, {"member": "amorphous SiO₂ with 4.1 Si–CH₃ per nm²", "note": "1s of F, bonded to Si of the surface; its sort is unchecked against measurements", "r²SCAN": 692.27, "HSE06": 692.23, "PBEsol": 692.21}, {"member": "α-cristobalite SiO₂(101) with 2.4 OSiMe₃ and 2.4 OH per nm²", "note": "1s of F, bonded to Si of the surface; its sort is unchecked against measurements", "r²SCAN": 690.99, "HSE06": 690.89, "PBEsol": 690.9}]}]}